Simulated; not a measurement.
{"formula": "NaMg(SO4)F", "space_group": "C2/c", "property": "dielectric response", "method": {"name": "r²SCAN perturbation theory, at 0 K", "program": "dft", "known_error": "In our tests against measurements, in r²SCAN, electronic permittivities of main-group and closed-shell compounds were typically 4% too high (65 crystals), and static ones under 20 were 4% off (85, mostly measured at room temperature)."}, "notes": ["The indices and the reflectance, at normal incidence, hold well below the gap and above the vibrations, and the polarisability is by Clausius and Mossotti's relation. A single permittivity is a mean over directions, and the single index and the reflectance follow from the mean electronic permittivity. The principal indices are listed lowest first, and the birefringence is their spread.", "Tensors have x along a and y in the plane of a and b, and a Born tensor is that of the atom at its site's listed position, with a row for each direction of the field. An element's sites are numbered in the structure's order.", "The listed frequencies are harmonic, at Γ and transverse, with each degenerate set given once. Stability away from Γ wasn't calculated.", "The remaining notes are on the crystal's structure and ground state.", "The gap in r²SCAN is typically 20 to 30% too narrow, by our tests."], "values": {"static_permittivity": 9.2, "electronic_permittivity": 2.28, "ionic_permittivity": 6.92, "refractive_index": 1.51, "principal_refractive_indices": [1.5, 1.515, 1.516], "birefringence": 0.016, "reflectance_below_the_gap": 0.041, "electronic_polarisability_Å3_per_formula_unit": 6.53, "static_permittivity_tensor": [[9.11, 0, -3.11], [0, 5.62, 0], [-3.11, 0, 12.9]], "electronic_permittivity_tensor": [[2.26, 0, 0.02], [0, 2.3, 0], [0.02, 0, 2.28]], "born_charges_e": [{"site": "Na", "mean": 1.12, "tensor": [[1.16, 0, -0.07], [0, 1.13, 0], [-0.12, 0, 1.08]]}, {"site": "Mg", "mean": 2.2, "tensor": [[2.14, 0.39, -0.01], [0.34, 2.31, -0.12], [0.3, -0.14, 2.15]]}, {"site": "S", "mean": 3.4, "tensor": [[3.32, 0, 0.26], [0, 3.44, 0], [0.05, 0, 3.45]]}, {"site": "O1", "mean": -1.42, "tensor": [[-1.44, 0.45, 0.32], [0.45, -1.51, -0.43], [0.32, -0.43, -1.3]]}, {"site": "O2", "mean": -1.41, "tensor": [[-1.37, -0.43, -0.5], [-0.4, -1.42, -0.42], [-0.49, -0.46, -1.44]]}, {"site": "F", "mean": -1.07, "tensor": [[-1.0, 0, 0.17], [0, -1.02, 0], [0.09, 0, -1.18]]}], "infrared_active_frequencies_cm-1": [61, 137, 138, 174, 202, 226, 237, 246, 269, 276, 293, 311, 338, 453, 494, 548, 599, 626, 630, 634, 1001, 1106, 1116, 1127], "permittivity_that_each_adds": [3.46, 0.48, 0.0, 0.36, 0.15, 0.09, 0.02, 0.09, 0.48, 0.32, 0.49, 0.28, 0.16, 0.02, 0.0, 0.01, 0.04, 0.02, 0.09, 0.02, 0.0, 0.1, 0.12, 0.11], "other_optical_frequencies_cm-1": [59, 105, 133, 138, 159, 219, 227, 234, 235, 248, 358, 442, 481, 503, 623, 629, 630, 1003, 1096, 1104, 1167], "highest_polar_longitudinal_frequency_cm-1": 1213}, "structure": {"cell": {"a": 6.633, "b": 8.569, "c": 7.043, "beta": 114.13}, "sites": [["Na", "4e", 0, 0.3305, 0.25], ["Mg", "4a", 0, 0, 0], ["S", "4e", 0, 0.677, 0.25], ["O", "8f", 0.0994, 0.2238, 0.638], ["O", "8f", 0.1697, 0.4252, 0.9015], ["F", "4e", 0, 0.0791, 0.25]], "relaxed_in": "r²SCAN", "starting_structure": "a calculated one from the Materials Project"}, "ground_state": {"method": "r²SCAN", "program": "dft", "energy_above_hull_meV_per_atom": 0, "magnetic_order": "none"}, "notes_on_the_results": {"notes": ["Of the 6.92 that the ions add to the mean permittivity, 3.46 comes from the vibration at 61 cm⁻¹ (kinetic energy 84% Na). The polar vibrations' mean frequency, weighted by what each adds and taken over inverse squares, is 83 cm⁻¹.", "The lowest optical vibration's kinetic energy is 77% Na and 16% O, and the highest one's 55% O and 44% S.", "The structure's symmetry forbids piezoelectricity."]}, "run_times": {"this_property": ["r²SCAN DFPT Γ-point phonons, permittivity and Born charges with their ground state (16 atoms, 48 k-points, further k-points of its own for the field's response): 30 s on 16 vCPUs (AMD EPYC)."]}}